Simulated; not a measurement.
{"property": "formation energy and charge levels of a defect in a 2D semiconductor or insulator", "host": "monolayer WSe₂ (2H)", "formula": "WSe2", "defect": "an interstitial of Re inside the layer", "symbol": "Re_i", "series": ["Interstitials in monolayer WSe₂, with what is put in changing", "Monolayers with Re as an interstitial, with the host changing"], "method": "Plane-wave PAW DFT in our DFT code, on a free-standing monolayer that repeats only in its plane, with no symmetry and no vibrations. r²SCAN+rVV10 made 108 rough relaxations in a cell of 48 sites at one k-point, from different sites, remade bonds, random moves and net spins, and from the lowest neutral shapes among 120 relaxations in the learned potential PET-MAD and in another. r²SCAN+rVV10 relaxed the lowest few at each charge in the main cell of 108 sites at Γ, and HSE06, which has no dispersion here, relaxed the lowest few of those, and each charge's shape at the next. r²SCAN+rVV10 also tried HSE06's lowest. rev-vdW-DF2 relaxed only r²SCAN+rVV10's lowest, or failing that HSE06's. Each of these three functionals has its own lattice, which is held. Forces were brought under 0.025 eV/Å. The charges from −2 to +2 were tried. The screened hybrid is a single point on HSE06's structure. It is r²SCAN with a share of exact exchange that follows the sheet's calculated screening, from 6% at short range to 100% at long range. Spin–orbit coupling is only in the values that name it, which are single points with any moment along the normal. Each listed charge's lowest state in the main cell was tested by our DFT code's search for lower electronic states. A charged cell is corrected to a lone defect by our own form of the dielectric-slab correction (after Komsa and others, Phys. Rev. X 4, 031044), with r²SCAN+rVV10's static polarisabilities and the far atoms' potentials.", "lab_check_and_known_error": "This kind missed its lab check for levels, sites and ionisation energies, and passed it for the type of doping. The levels were measured by tunnelling in Mo and W dichalcogenides on substrates, while these sheets are free, and are themselves uncertain by 0.1 to 0.35 eV. With spin–orbit shifts added, HSE06's one-electron levels missed 21 measured depths by 0.30 eV on average (14% of the gap, against a mark of 10%), mostly by being shallower, and ordered 87% of clearly different pairs rightly. Its charge transition levels missed 12 by 0.29 eV (15%), the screened hybrid's by 0.27 (14%), and both ordered only 55% rightly. HSE06 had the measured type of doping in 24 of 26 cases, and the site, shape or spin in 10 of 14, some of them measured on thicker crystals, and two hosts' ionisation energies missed by 3% on average. Before doubtful measurements were set aside those were 25 of 29, 10 of 15 and, for three hosts, 6%. No formation energy was checked against a measurement. In r²SCAN+rVV10, and mostly in Mo and W dichalcogenides, a cell about twice as large moved formation energies and levels by 0.02 eV on average (under 1% of the mean energy or gap), though a shallow carrier's can move by 0.2. In that functional VASP repeated 49 formation energies to 0.02 eV on average (0.7% of their mean size), and 99 levels to under 0.01 eV (0.3% of the gap). In 59 cases from across this kind, a search with three times the starts found an HSE06 state that was over 0.1 eV lower (4% of a typical gap) at 10 of 195 charges, by up to 0.85 eV, though at none in a Mo or W dichalcogenide.", "definitions": "A defect counts as named while its guests stay near their sites and no other atom leaves its own by most of a bond. Other defects of the same atoms, such as swaps, weren't searched in full. Charge transition levels are thermodynamic, between the lowest shapes and spins found at each charge, and include the weakly screened energy of charging a sheet in vacuum. Of the band gaps, only the screened hybrid's and G₀W₀'s have that energy too, so a level just beyond another method's edge (a negative depth) can be inside a free sheet's gap. The screened hybrid's depths can be a few tenths of an eV too large, as its gap is mostly wider than G₀W₀'s and lacks spin–orbit coupling. A substrate or a dielectric would narrow the gap, and make donors and acceptors shallower. A carrier spreads over the cell if its mean weight on the outer half of the atoms is over 60% of that on all. A charge that is only such a carrier isn't counted, and a method that doesn't hold a charge has no value for its levels. A defect that is positive at mid-gap acts as a donor, and one that is negative as an acceptor, while a neutral one may still be a deep trap. There two charges are given where a level lies within 0.1 eV, and a neutral defect's spread carrier counts as given up. The screening length is 2π times the in-plane polarisability. One-electron levels are Kohn–Sham eigenvalues above that method's valence band, aligned by the far atoms with no charge correction. They're among the ten bands on either side of the last filled one, less those that spread over the cell. Without spin or spin–orbit coupling each holds two electrons. HSE06's solid reservoirs have r²SCAN+rVV10's cells, which are scaled to its own minimum unless they hold layers, chains or molecules. In a limit that is rich in one of the host's elements, the monolayer sets the other's, and no further compound is considered. A method in which the monolayer is unstable against its elements has no such limits. Heights count from the bent sheet, and nearest atoms are in Å from the defect's middle, with z along the normal. Moments are Hirshfeld's. A small v is a vacancy.", "notes": ["HSE06 suits metals poorly, so its formation energies that rest on metallic Re are less sure, though the levels don't rest on that. In HSE06, r²SCAN+rVV10 and rev-vdW-DF2 that metal has a cohesion of about 6.8, 8.0 and 8.1 eV an atom.", "In HSE06 and r²SCAN+rVV10 neutral Re_i is metastable, since the same atoms are lower as another defect, which is described at the end. No barrier between them was calculated, and no other neutral value is of that form.", "In HSE06 the level to the charge -2 lies well inside the conduction band, and isn't listed.", "This interstitial is highly metastable, and pushes one of the host's atoms off its site at only some charges. Each form is the lowest that stayed inside the sheet, so its levels and its stable and mid-gap charges may join different centres, and depend on which forms count.", "In the screened hybrid the charge +2 is stable over less than 0.15 eV, which is within the method's error."], "host_values": {"lattice_constants_Å": {"HSE06": [3.287], "r²SCAN+rVV10": [3.299], "rev-vdW-DF2": [3.304]}, "bonds_in_HSE06_Å": {"W–Se": [2.52]}, "band_gap_eV": {"HSE06": 2.08, "screened hybrid": 2.58, "r²SCAN+rVV10": 1.7, "rev-vdW-DF2": 1.6, "r²SCAN+rVV10 with spin–orbit coupling": 1.41, "G₀W₀ from r²SCAN, on HSE06's structure": 2.35}, "valence_band_from_the_vacuum_eV": {"HSE06": -5.47, "screened hybrid": -5.77, "r²SCAN+rVV10": -5.34, "rev-vdW-DF2": -5.31, "r²SCAN+rVV10 with spin–orbit coupling": -5.09}, "static_screening_length_in_r²SCAN+rVV10_Å": 44.1, "formation_energy_eV_per_formula_unit": {"HSE06": -1.94, "r²SCAN+rVV10": -1.62, "rev-vdW-DF2": -1.48}}, "formation_energy_when_neutral_eV": {"caution": "Some of these results are doubtful; see the notes after them.", "from hcp Re": {"HSE06": 5.98, "r²SCAN+rVV10": 6.0, "rev-vdW-DF2": 5.91}, "notes_on_the_results": {"caution": ["At the charge 0 the same atoms were 1.4 eV lower as another defect, in HSE06, which isn't counted."]}}, "energy_released_as_the_free_neutral_atom_joins_the_sheet_eV": {"HSE06": 0.85, "r²SCAN+rVV10": 1.96, "rev-vdW-DF2": 2.17}, "charge_with_the_Fermi_level_at_mid_gap": {"HSE06": "0", "screened hybrid": "0", "r²SCAN+rVV10": "0", "rev-vdW-DF2": "0"}, "charges_stable_within_the_gap": {"HSE06": [1, 0, -1], "screened hybrid": [2, 1, 0, -1]}, "charge_transition_levels": [{"transition": "(+2/+1)", "caution": "Some of these results are doubtful; see the notes after them.", "from_the_vacuum_eV": {"HSE06": -5.74, "screened hybrid": -5.75, "r²SCAN+rVV10": -5.76, "rev-vdW-DF2": -5.85, "r²SCAN+rVV10 with spin–orbit coupling": -5.74}, "above_the_valence_band_eV": {"HSE06": -0.27, "screened hybrid": 0.02, "r²SCAN+rVV10": -0.42, "rev-vdW-DF2": -0.54, "r²SCAN+rVV10 with spin–orbit coupling": -0.65}, "below_the_conduction_band_eV": {"HSE06": 2.34, "screened hybrid": 2.56, "r²SCAN+rVV10": 2.12, "rev-vdW-DF2": 2.14, "r²SCAN+rVV10 with spin–orbit coupling": 2.06}, "notes_on_the_results": {"caution": ["At the charge +2 the same atoms were 0.8 eV lower as another defect, in r²SCAN+rVV10's rough search, which isn't counted. At the charge +1 the same atoms were 1.4 eV lower as another defect, in r²SCAN+rVV10's rough search, which isn't counted."]}}, {"transition": "(+1/0)", "caution": "Some of these results are doubtful; see the notes after them.", "from_the_vacuum_eV": {"HSE06": -4.7, "screened hybrid": -4.78, "r²SCAN+rVV10": -4.82, "rev-vdW-DF2": -4.87, "r²SCAN+rVV10 with spin–orbit coupling": -4.77}, "above_the_valence_band_eV": {"HSE06": 0.78, "screened hybrid": 0.98, "r²SCAN+rVV10": 0.53, "rev-vdW-DF2": 0.44, "r²SCAN+rVV10 with spin–orbit coupling": 0.32}, "below_the_conduction_band_eV": {"HSE06": 1.3, "screened hybrid": 1.59, "r²SCAN+rVV10": 1.18, "rev-vdW-DF2": 1.16, "r²SCAN+rVV10 with spin–orbit coupling": 1.09}, "notes_on_the_results": {"caution": ["At the charge +1 the same atoms were 1.4 eV lower as another defect, in r²SCAN+rVV10's rough search, which isn't counted. At the charge 0 the same atoms were 1.4 eV lower as another defect, in HSE06, which isn't counted."]}}, {"transition": "(0/-1)", "caution": "Some of these results are doubtful; see the notes after them.", "from_the_vacuum_eV": {"HSE06": -4.11, "screened hybrid": -4.25, "r²SCAN+rVV10": -4.17, "rev-vdW-DF2": -4.39, "r²SCAN+rVV10 with spin–orbit coupling": -4.04}, "above_the_valence_band_eV": {"HSE06": 1.36, "screened hybrid": 1.52, "r²SCAN+rVV10": 1.18, "rev-vdW-DF2": 0.92, "r²SCAN+rVV10 with spin–orbit coupling": 1.05}, "below_the_conduction_band_eV": {"HSE06": 0.72, "screened hybrid": 1.06, "r²SCAN+rVV10": 0.52, "rev-vdW-DF2": 0.68, "r²SCAN+rVV10 with spin–orbit coupling": 0.36}, "notes_on_the_results": {"caution": ["At the charge 0 the same atoms were 1.4 eV lower as another defect, in HSE06, which isn't counted."]}}], "agreement_of_the_methods": "HSE06, r²SCAN+rVV10 and rev-vdW-DF2 agree on the sign of the formation energy from the elements, and span 0.09 eV, or 1% of the largest. HSE06, screened hybrid, r²SCAN+rVV10 and rev-vdW-DF2 agree on its charge at mid-gap. From the vacuum, the 4 functionals' (+2/+1) levels span 0.11 eV, or 5% of HSE06's gap. From the vacuum, the 4 functionals' (+1/0) levels span 0.17 eV, or 8% of HSE06's gap. From the vacuum, the 4 functionals' (0/-1) levels span 0.28 eV, or 13% of HSE06's gap.", "states": [{"charge": 2, "method": "HSE06", "net_spin_μB": 1, "structure": "One W lies in the sheet's middle plane, in a hollow, with 6 Se at 2.50 (×2), 2.57 (×2) and 2.67 (×2) Å, 4 W at 2.54 (×2), 3.73 and 3.89 Å and 1 Re at 2.66 Å. One Re lies in the sheet's middle plane, in a hollow, with 6 Se at 2.48 (×2), 2.54 (×2) and 2.62 (×2) Å and 3 W at 2.52 (×2) and 2.66 Å. A site of W is empty, and around it Se–Se is 3.23, 3.33, 3.39, 3.53 (×2), 3.62 (×2) and 3.68 (×2) Å, against 3.29 and 3.32 Å in the perfect sheet.", "largest_moments_μB": ["W 0.39", "W 0.36"], "Bader_charges_e": ["W +1.03", "Re +0.46"], "one_electron_levels_in_the_gap_eV": {"HSE06": ["1.27: up, empty, 57% on W, 34% on Se, 9% on Re", "1.45: up, empty, 40% on W, 34% on Se, 26% on Re", "1.57: up, empty, 70% on W, 27% on Se", "1.86: up, empty, 66% on W, 30% on Se", "2.03: up, empty, 68% on W, 31% on Se", "1.02: down, empty, 67% on W, 31% on Se", "1.31: down, empty, 56% on W, 34% on Se, 10% on Re", "1.45: down, empty, 40% on W, 34% on Se, 26% on Re", "1.63: down, empty, 72% on W, 26% on Se", "1.87: down, empty, 66% on W, 30% on Se"], "r²SCAN+rVV10 with spin–orbit coupling": ["0.41: empty", "0.72 (×2): empty", "0.83 (×2): empty", "0.98: empty", "1.02: empty", "1.21 (×2): empty"]}, "charge_correction_eV": 2.96, "nearest_atoms": ["W -1.32 0.23 0.00", "Re 1.34 0.30 0.00", "Se 1.73 -1.55 -1.62", "Se 1.73 -1.55 1.62", "Se -1.80 -1.57 1.67", "Se -1.80 -1.57 -1.67", "W 3.60 -0.81 0.00", "W 1.59 2.80 0.00", "W -3.64 -0.81 0.00", "Se 0.00 1.63 1.70", "Se 0.00 1.63 -1.70", "W -1.62 2.76 0.00", "Se 3.16 1.31 -1.58", "Se 3.16 1.31 1.58", "Se -3.20 1.30 1.58", "Se -3.20 1.30 -1.58", "W 1.69 -3.48 0.00", "W -1.74 -3.48 0.00"], "next_states_found": [{"higher_by_eV": {"HSE06": 0.25}, "net_spin_μB": 1, "structure": "One Re lies in the sheet's middle plane, in a hollow, with 3 W at 2.45 Å and 6 Se at 2.51 (×4) and 2.54 (×2) Å. Of the host's atoms, these have drawn together: W–W from 3.29 to 2.86 Å, W–W from 3.29 to 2.87 Å, W–W from 3.29 to 2.90 Å (×2) and W–W from 3.29 to 2.92 Å (×2)."}]}, {"charge": 1, "method": "HSE06", "net_spin_μB": 0, "structure": "One W lies in the sheet's middle plane, in a hollow, with 6 Se at 2.49 (×2), 2.57 (×2) and 2.68 (×2) Å, 3 W at 2.54 (×2) and 3.74 Å and 1 Re at 2.64 Å. One Re lies in the sheet's middle plane, in a hollow, with 6 Se at 2.47 (×2), 2.54 (×2) and 2.62 (×2) Å and 3 W at 2.51 (×2) and 2.64 Å. A site of W is empty, and around it Se–Se is 3.20, 3.32, 3.38, 3.43 (×2), 3.62 (×2) and 3.68 (×2) Å, against 3.29 and 3.32 Å in the perfect sheet.", "Bader_charges_e": ["W +1.04", "Re +0.46"], "one_electron_levels_in_the_gap_eV": {"HSE06": ["0.40: filled, 68% on W, 31% on Se", "1.37: empty, 55% on W, 34% on Se, 11% on Re", "1.52: empty, 39% on W, 35% on Se, 26% on Re", "1.64: empty, 71% on W, 28% on Se", "1.94: empty, 65% on W, 31% on Se"], "r²SCAN+rVV10 with spin–orbit coupling": ["0.22 (×2): filled", "0.77 (×2): empty", "0.88 (×2): empty", "1.05 (×2): empty", "1.27 (×2): empty"]}, "charge_correction_eV": 0.76, "nearest_atoms": ["W -1.31 0.23 0.00", "Re 1.33 0.30 0.00", "Se 1.67 -1.55 1.60", "Se 1.67 -1.55 -1.60", "Se -1.76 -1.57 1.66", "Se -1.76 -1.57 -1.66", "W 3.58 -0.82 0.00", "W 1.60 2.81 0.00", "W -3.61 -0.83 0.00", "Se 0.00 1.66 1.69", "Se 0.00 1.66 -1.69", "W -1.64 2.75 0.00", "Se 3.15 1.31 1.58", "Se 3.15 1.31 -1.58", "Se -3.20 1.29 1.58", "Se -3.20 1.29 -1.58", "W -1.66 -3.49 0.00", "W 1.60 -3.50 0.00"], "next_states_found": [{"higher_by_eV": {"HSE06": 0.32}, "net_spin_μB": 2, "structure": "One W lies in the sheet's middle plane, in a hollow, with 6 Se at 2.50 (×2), 2.59 (×2) and 2.70 (×2) Å, 1 Re at 2.53 Å and 4 W at 2.54 (×2), 3.69 and 3.85 Å. One Re lies in the sheet's middle plane, in a hollow, with 6 Se at 2.47 (×2), 2.57 (×2) and 2.79 (×2) Å and 4 W at 2.53, 2.55 (×2) and 3.67 Å. A site of W is empty, and around it Se–Se is 3.33, 3.36, 3.43, 3.59 (×2), 3.67 (×2) and 3.70 (×2) Å, against 3.29 and 3.32 Å in the perfect sheet."}]}, {"charge": 0, "method": "HSE06", "net_spin_μB": 1, "structure": "One W lies in the sheet's middle plane, in a hollow, with 6 Se at 2.49 (×2), 2.60 (×2) and 2.71 (×2) Å, 1 Re at 2.50 Å and 4 W at 2.54, 2.56, 3.71 and 3.85 Å. One Re lies in the sheet's middle plane, in a hollow, with 6 Se at 2.46 (×2), 2.57 (×2) and 2.81 (×2) Å and 4 W at 2.50, 2.55 (×2) and 3.68 Å. A site of W is empty, and around it Se–Se is 3.32, 3.34, 3.42, 3.51 (×2), 3.67 (×2) and 3.70 (×2) Å, against 3.29 and 3.32 Å in the perfect sheet.", "largest_moments_μB": ["Re 0.64", "Se 0.05", "Se 0.05"], "Bader_charges_e": ["W +1.03", "Re +0.41"], "one_electron_levels_in_the_gap_eV": {"HSE06": ["0.48 (×2): up, filled, 42% on W, 38% on Se, 20% on Re", "1.52: up, empty, 53% on W, 34% on Se, 14% on Re", "1.78: up, empty, 71% on W, 26% on Se", "0.06: down, filled, 52% on W, 32% on Se, 16% on Re", "0.48: down, filled, 65% on W, 32% on Se", "1.61: down, empty, 53% on W, 34% on Se, 13% on Re", "1.74: down, empty, 38% on Se, 38% on W, 24% on Re", "1.79: down, empty, 71% on W, 25% on Se"], "r²SCAN+rVV10 with spin–orbit coupling": ["0.27 (×2): filled", "0.33: filled", "0.92: empty", "1.04 (×2): empty", "1.20 (×2): empty"]}, "nearest_atoms": ["W -1.26 0.25 0.00", "Re 1.23 0.23 0.00", "Se 1.77 -1.50 1.66", "Se 1.77 -1.50 -1.66", "Se -1.74 -1.53 1.67", "Se -1.74 -1.53 -1.67", "W -3.58 -0.78 0.00", "W 1.67 2.74 0.00", "W -1.61 2.78 0.00", "W 3.60 -0.74 0.00", "Se 0.03 1.73 1.71", "Se 0.03 1.73 -1.71", "Se -3.18 1.34 1.58", "Se -3.18 1.34 -1.58", "Se 3.27 1.36 1.57", "Se 3.27 1.36 -1.57", "W 1.66 -3.42 0.00", "W -1.62 -3.44 0.00"], "next_states_found": [{"higher_by_eV": {"HSE06": 0.1}, "net_spin_μB": 1, "structure": "One W lies in the sheet's middle plane, in a hollow, with 6 Se at 2.49 (×2), 2.57 (×2) and 2.68 (×2) Å, 3 W at 2.54 (×2) and 3.75 Å and 1 Re at 2.62 Å. One Re lies in the sheet's middle plane, in a hollow, with 6 Se at 2.47 (×2), 2.54 (×2) and 2.62 (×2) Å and 3 W at 2.54 (×2) and 2.62 Å. A site of W is empty, and around it Se–Se is 3.18, 3.31, 3.36, 3.44 (×2), 3.65 (×2) and 3.69 (×2) Å, against 3.29 and 3.32 Å in the perfect sheet."}, {"higher_by_eV": {"HSE06": 0.11}, "net_spin_μB": 1, "structure": "One Re lies 1.45 Å from the sheet's middle plane, in a hollow, with 3 W at 2.26 and 2.86 (×2) Å and 4 Se at 2.38 (×2), 2.65 and 2.73 Å. Of the host's atoms, these have drawn apart: Se–W from 2.52 to 3.65 Å (×2). The sheet bends by 0.2 Å across the cell."}]}, {"charge": -1, "method": "HSE06", "net_spin_μB": 0, "structure": "One Re lies 1.30 Å from the sheet's middle plane, in a hollow, with 3 W at 2.22 and 2.78 (×2) Å and 4 Se at 2.38 (×2), 2.73 and 2.95 Å. Of the host's atoms, these have drawn apart: Se–W from 2.52 to 3.66 Å (×2). The sheet bends by 0.2 Å across the cell.", "Bader_charges_e": ["Re +0.25"], "one_electron_levels_in_the_gap_eV": {"HSE06": ["0.26: filled, 47% on W, 40% on Se, 13% on Re", "0.55: filled, 50% on W, 37% on Se, 13% on Re", "1.84: empty, 44% on W, 29% on Re, 27% on Se"], "r²SCAN+rVV10 with spin–orbit coupling": ["0.10 (×2): filled", "0.39 (×2): filled", "1.22 (×2): empty"]}, "charge_correction_eV": 0.75, "nearest_atoms": ["Re 0.00 0.00 -1.35", "W -1.21 -0.70 0.38", "Se -1.12 1.95 -2.14", "Se 1.13 -1.94 -2.14", "Se 2.32 1.34 -1.89", "W 2.47 -0.72 -0.29", "W 0.61 2.50 -0.29", "Se -2.55 -1.47 -1.58", "Se -0.92 1.48 1.56", "Se 0.82 -1.54 1.56", "Se 2.24 1.29 1.33", "W 0.76 -3.46 -0.07", "W -2.62 2.39 -0.07"], "next_states_found": [{"higher_by_eV": {"HSE06": 0.07}, "net_spin_μB": 0, "structure": "One W lies 1.34 Å sideways from a site of W, with 1 Re at 2.28 Å, 6 Se at 2.47 (×2), 2.65 (×2) and 2.87 (×2) Å and 4 W at 2.58, 2.61, 3.56 and 3.82 Å. From it, that site's other neighbours are 2 Se at 3.81 Å. One Re lies 1.22 Å sideways from a site of W, with 4 W at 2.28, 2.62 (×2) and 3.51 Å and 6 Se at 2.43 (×2), 2.60 (×2) and 3.01 (×2) Å."}, {"higher_by_eV": {"HSE06": 0.34}, "net_spin_μB": 2, "structure": "One W lies in the sheet's middle plane, in a hollow, with 1 Re at 2.48 Å, 6 Se at 2.49 (×2), 2.59 (×2) and 2.72 (×2) Å and 4 W at 2.54, 2.56, 3.71 and 3.87 Å. One Re lies in the sheet's middle plane, in a hollow, with 6 Se at 2.46 (×2), 2.56 (×2) and 2.81 (×2) Å and 4 W at 2.48, 2.56 (×2) and 3.71 Å. A site of W is empty, and around it Se–Se is 3.27, 3.33, 3.40, 3.51 (×2), 3.69 (×2) and 3.71 (×2) Å, against 3.29 and 3.32 Å in the perfect sheet."}]}], "lowest_neutral_shapes_of_the_search": [{"method": "r²SCAN+rVV10, roughly, in the small cell", "above_the_lowest_eV": 0.0, "net_spin_μB": 1, "structure": "One Re lies 1.42 Å from the sheet's middle plane, in a hollow, with 3 W at 2.27, 2.82 and 2.86 Å and 4 Se at 2.37 (×2), 2.66 and 2.74 Å. Of the host's atoms, these have drawn apart: Se–W from 2.53 to 3.66 Å and Se–W from 2.53 to 3.68 Å."}, {"method": "r²SCAN+rVV10, roughly, in the small cell", "above_the_lowest_eV": 0.02, "net_spin_μB": 1, "structure": "One W lies in the sheet's middle plane, in a hollow, with 1 Re at 2.46 Å, 6 Se at 2.48 (×2), 2.61 (×2) and 2.75 (×2) Å and 4 W at 2.52, 2.56, 3.66 and 3.83 Å. One Re lies 1.39 Å sideways from a site of W, with 6 Se at 2.46 (×2), 2.59 (×2) and 2.85 (×2) Å and 4 W at 2.46, 2.53, 2.55 and 3.64 Å. From it, that site's other neighbours are 2 Se at 3.80 Å. Of the host's atoms, these have drawn together: W–W from 3.30 to 2.94 Å."}, {"method": "r²SCAN+rVV10, roughly, in the small cell", "above_the_lowest_eV": 0.34, "net_spin_μB": 1, "structure": "One W lies 1.10 Å along the normal and 0.08 Å sideways from a site of W, with 1 Re at 2.25 Å, 3 Se at 2.39 Å and 6 W at 3.45 (×2), 3.49, 3.52 and 3.58 (×2) Å. From it, that site's other neighbours are 3 Se at 3.69 and 3.75 (×2) Å. One Re lies 1.15 Å along the normal and 0.11 Å sideways from a site of W, with 7 W at 2.25, 3.42, 3.44, 3.51, 3.54 and 3.62 (×2) Å and 3 Se at 2.35 (×2) and 2.37 Å."}, {"method": "r²SCAN+rVV10, roughly, in the small cell", "above_the_lowest_eV": 0.46, "net_spin_μB": 1, "structure": "One W lies 0.29 Å from the sheet's middle plane, in a hollow, with 1 Re at 2.32 Å, 6 Se at 2.49, 2.51, 2.60, 2.71, 2.74 and 2.78 Å and 4 W at 2.49, 2.52, 3.66 and 3.74 Å. One Re lies 0.53 Å along the normal and 0.60 Å sideways from a site of W, with 5 W at 2.32, 2.80, 2.96, 3.25 and 3.64 Å and 4 Se at 2.41 (×2), 2.51 and 2.62 Å. From it, that site's other neighbours are 2 Se at 3.39 and 3.67 Å. Of the host's atoms, these have drawn together: W–W from 3.30 to 2.93 Å. The sheet bends by 0.2 Å across the cell."}], "the_same_neutral_atoms_as_another_defect": {"lower_by_eV": {"HSE06": 1.39, "r²SCAN+rVV10": 1.52}, "method": "HSE06", "net_spin_μB": 1, "structure": "One Se lies 1.94 Å outwards from a site of Se, with 1 Re at 2.25 Å. From it, that site's other neighbours are 3 W at 4.09 and 4.24 (×2) Å. One Re lies 0.30 Å inwards and 0.21 Å sideways from a site of Se, with 4 Se at 2.25, 2.83 and 3.15 (×2) Å and 3 W at 2.50 (×2) and 2.57 Å."}, "run_times": ["r²SCAN+rVV10 single point in our DFT code (48 atoms): 18 s on 4 vCPUs (AMD EPYC).", "r²SCAN+rVV10 rough relaxations of the search, up to eight in turn, in our DFT code, 20 runs (49 atoms): 71 to 3,415 s each on 4 vCPUs (AMD EPYC 9755).", "relaxations with a learned potential, and not DFT (49 atoms): 8 s on one shared H100.", "relaxations with the learned potential PET-MAD, and not DFT (49 atoms): 146 s on 16 vCPUs (AMD EPYC).", "r²SCAN+rVV10 single point in our DFT code, 7 runs (108 to 109 atoms): 36 to 165 s each on 16 vCPUs (AMD EPYC, AMD EPYC 9755, Intel Xeon 6975P-C).", "r²SCAN+rVV10 relaxation in our DFT code, 19 runs (109 atoms): 122 to 337 s each on 16 vCPUs (AMD EPYC 9755, Intel Xeon 6975P-C, Intel Xeon Platinum 8488C).", "HSE06 single point in our DFT code (108 atoms): 14 s on one H200.", "HSE06 relaxation in our DFT code, 18 runs (109 atoms): 13 to 33 s each on one H100.", "r²SCAN+rVV10 search for a lower electronic state in our DFT code, 8 runs (109 atoms): 364 to 768 s each on 16 vCPUs (AMD EPYC 9755, Intel Xeon 6975P-C).", "HSE06 search for a lower electronic state in our DFT code, 7 runs (109 atoms): 41 to 69 s each on one H100.", "screened hybrid single point in our DFT code (108 atoms): 24 s on one H100.", "screened hybrid single point with a search for a lower electronic state in our DFT code, 5 runs (109 atoms): 47 to 110 s each on one H100.", "rev-vdW-DF2 single point in our DFT code (108 atoms): 27 s on 16 vCPUs (AMD EPYC).", "rev-vdW-DF2 relaxation with a search for a lower electronic state in our DFT code, 5 runs (109 atoms): 89 to 429 s each on 16 vCPUs (AMD EPYC 9755, Intel Xeon 6975P-C).", "r²SCAN+rVV10 spin–orbit single point in our DFT code (108 atoms): 14 s on one H100.", "r²SCAN+rVV10 spin–orbit single point with a search for a lower electronic state in our DFT code, 5 runs (109 atoms): 20 to 46 s each on one H100."]}